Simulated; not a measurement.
{"material": "amorphous Si₀.₆B₀.₄O₁.₈ on GaN", "family": "amorphous insulators on GaN and silicon carbide", "design": {"channel": "GaN", "host": "Si", "guest": "B", "share": 0.4, "nitrogen": 0}, "what": "one cell of amorphous Si₀.₆B₀.₄O₁.₈", "formula": "B18O81Si27", "method": "Quenched from the melt with the learned potential PET-MAD, which also gave the vibrations, and relaxed with its cell in r²SCAN (our DFT code). The gap with vibrations is from one snapshot, so its difference from the gap at rest is noisy. A gap is at Γ. It passes over one filled level for every 20 anions, and up to as many empty ones that are spread over fewer than ten atoms. The optical permittivity is from r²SCAN in VASP.", "check_against_measurements": {"summary": "Barriers for holes were compared with 18 photoemission values from three groups, mostly of simple oxides on GaN. A change of insulator within one group's values was 0.63 eV off, against 1.03 eV for predicting no change, but among the metal oxides alone it was hardly better than predicting no change. Barriers for electrons failed the same check (1.6 eV off, no better than no change), and oxynitrides, the interface's own dipole and the other properties are unchecked.", "properties": {"barrier for holes": {"bar": "missed, with an error in a change of 0.63 eV, where 0.5 was allowed and predicting no change gives 1.03", "least_change_taken_as_resolved": "0.65 eV"}}, "failed": {"barrier for electrons": "an error in a change of 1.63 eV, against a bar of 0.50 and 1.60 for predicting no change"}}, "known_limit": "Against 12 measured cases on GaN and SiC, ten of this method's conduction edges were within about 0.8 eV, as often high as low. MgO's was about 3 eV too low, and that of an oxide of Al and Ti 1.5 eV too high. So a change in the barrier for electrons between insulators was no better than predicting none.", "caveats": ["By our own rule, a cell is partly crystallised if its cations' strongest Bragg peak is over half a perfect crystal's. Glassy ones have 0.15 to 0.4 of it, and some lie between.", "The hybrid's gaps of these glasses can miss those of real films by about 2 eV either way. Silica's is 9.9 eV against a measured 8.9 (Afanas'ev and Stesmans, 2000), and MgO's barriers on GaN are 2.3 eV for holes and 0.1 for electrons, against a measured 1.2 and 2.8 (Supardan and colleagues, 2019)."], "quench_ps": 13.8, "partly_crystallised": false, "density_g_cm3": 1.887, "optical_permittivity_zz": 2.004, "gap_ev": {"r2scan": 6.56, "hse06": 7.638, "dielectric_dependent_pbe0": 10.977, "dielectric_dependent_pbe0_with_vibrations": 10.633}, "cations": {"B": {"anions_around": 3.0, "median_bond_angstrom": 1.367}, "Si": {"anions_around": 4.0, "median_bond_angstrom": 1.621}}, "largest_force_left_ev_angstrom": 0.035, "structure_from_learned_potential": {"lattice_angstrom": [[12.395, 0.0, 0.0], [0.0, 12.395, 0.0], [0.0, 0.0, 12.395]], "sites_fractional": [["O", 0.1445, 0.123, 0.6388], ["Si", 0.1961, 0.3442, 0.0325], ["O", 0.105, 0.3023, 0.1162], ["Si", 0.9125, 0.0161, 0.8209], ["O", 0.0582, 0.8068, 0.8832], ["O", 0.9441, 0.8131, 0.26], ["O", 0.5471, 0.8873, 0.6844], ["O", 0.7436, 0.2947, 0.5065], ["B", 0.5619, 0.8043, 0.2025], ["Si", 0.018, 0.914, 0.2944], ["O", 0.1894, 0.7216, 0.7401], ["O", 0.8118, 0.0975, 0.5319], ["O", 0.9455, 0.7373, 0.0237], ["O", 0.6805, 0.5953, 0.7811], ["O", 0.3995, 0.973, 0.5506], ["O", 0.143, 0.7108, 0.1627], ["Si", 0.502, 0.3747, 0.9311], ["O", 0.2497, 0.2802, 0.7272], ["B", 0.0957, 0.9671, 0.0927], ["Si", 0.4608, 0.6526, 0.255], ["B", 0.1098, 0.2711, 0.2228], ["Si", 0.5831, 0.1851, 0.2955], ["Si", 0.5968, 0.7462, 0.406], ["Si", 0.1296, 0.565, 0.9701], ["Si", 0.6721, 0.2875, 0.0778], ["B", 0.375, 0.0397, 0.8917], ["O", 0.8557, 0.2046, 0.3437], ["B", 0.0621, 0.6336, 0.1594], ["O", 0.709, 0.726, 0.4691], ["B", 0.4268, 0.0759, 0.5776], ["O", 0.9403, 0.0155, 0.3206], ["O", 0.2123, 0.2803, 0.5085], ["O", 0.4733, 0.3725, 0.216], ["O", 0.1009, 0.9561, 0.2017], ["B", 0.5839, 0.1416, 0.6815], ["O", 0.8394, 0.2219, 0.6772], ["O", 0.0465, 0.1905, 0.2605], ["O", 0.0358, 0.0069, 0.7812], ["O", 0.7448, 0.7899, 0.0143], ["B", 0.1054, 0.8743, 0.5032], ["O", 0.1765, 0.3204, 0.2953], ["O", 0.3284, 0.9611, 0.2563], ["O", 0.3905, 0.5582, 0.201], ["O", 0.6496, 0.2286, 0.1916], ["Si", 0.7385, 0.2974, 0.6386], ["Si", 0.7696, 0.1826, 0.4398], ["Si", 0.1128, 0.0026, 0.676], ["Si", 0.4602, 0.8624, 0.5901], ["O", 0.3423, 0.121, 0.8244], ["Si", 0.8298, 0.1113, 0.026], ["O", 0.9853, 0.7231, 0.6953], ["O", 0.5733, 0.4248, 0.8354], ["O", 0.5937, 0.0799, 0.7724], ["O", 0.3664, 0.7863, 0.6404], ["O", 0.4674, 0.4662, 0.0196], ["O", 0.0179, 0.912, 0.0369], ["O", 0.793, 0.7054, 0.6784], ["O", 0.7935, 0.5819, 0.052], ["O", 0.8958, 0.7409, 0.5265], ["Si", 0.2606, 0.2792, 0.3864], ["O", 0.1657, 0.4419, 0.9514], ["Si", 0.6918, 0.4681, 0.807], ["B", 0.0057, 0.8198, 0.9787], ["Si", 0.3697, 0.8535, 0.1948], ["O", 0.2234, 0.2466, 0.9483], ["O", 0.6156, 0.8225, 0.2983], ["O", 0.7434, 0.4123, 0.6995], ["O", 0.3023, 0.1568, 0.357], ["B", 0.4542, 0.3436, 0.3212], ["O", 0.6405, 0.9006, 0.8729], ["O", 0.4383, 0.959, 0.8533], ["O", 0.3604, 0.3643, 0.3751], ["O", 0.3531, 0.1546, 0.5908], ["O", 0.7629, 0.2211, 0.0136], ["O", 0.2936, 0.808, 0.0965], ["Si", 0.8279, 0.6913, 0.9897], ["O", 0.4003, 0.3226, 0.8713], ["O", 0.4835, 0.109, 0.2563], ["O", 0.5311, 0.2817, 0.3679], ["Si", 0.0707, 0.7116, 0.7935], ["B", 0.7688, 0.6603, 0.7746], ["O", 0.5316, 0.6366, 0.3654], ["O", 0.5489, 0.6985, 0.1674], ["B", 0.2658, 0.0725, 0.0612], ["O", 0.7681, 0.4508, 0.9123], ["O", 0.3504, 0.041, 0.9983], ["O", 0.0673, 0.599, 0.8603], ["O", 0.6663, 0.1292, 0.379], ["O", 0.2893, 0.1343, 0.1504], ["Si", 0.2399, 0.809, 0.6578], ["B", 0.9305, 0.707, 0.2865], ["O", 0.0568, 0.5588, 0.079], ["Si", 0.4052, 0.4476, 0.1332], ["B", 0.2227, 0.723, 0.0858], ["B", 0.8357, 0.1178, 0.6381], ["B", 0.8168, 0.7162, 0.451], ["O", 0.0552, 0.9467, 0.5714], ["O", 0.7165, 0.4115, 0.0933], ["O", 0.6284, 0.2413, 0.6801], ["Si", 0.5544, 0.9559, 0.7942], ["B", 0.7596, 0.4813, 0.0193], ["O", 0.9052, 0.1037, 0.9183], ["O", 0.8545, 0.9081, 0.8711], ["Si", 0.7459, 0.9026, 0.9475], ["O", 0.378, 0.7527, 0.2793], ["O", 0.2177, 0.93, 0.706], ["O", 0.1663, 0.0313, 0.0385], ["O", 0.2249, 0.6541, 0.9983], ["O", 0.5193, 0.8071, 0.4902], ["B", 0.8922, 0.7255, 0.6359], ["Si", 0.2386, 0.2099, 0.6163], ["O", 0.847, 0.0352, 0.7086], ["O", 0.566, 0.285, 0.0011], ["O", 0.7503, 0.0062, 0.0267], ["Si", 0.9308, 0.1327, 0.2642], ["O", 0.1793, 0.8022, 0.5416], ["O", 0.8354, 0.6745, 0.8606], ["Si", 0.3536, 0.0898, 0.2568], ["Si", 0.3014, 0.2445, 0.8421], ["O", 0.0887, 0.8763, 0.3956], ["O", 0.8918, 0.1173, 0.1404], ["O", 0.5331, 0.1014, 0.5926], ["O", 0.4945, 0.8801, 0.1567], ["O", 0.8506, 0.6765, 0.3548], ["O", 0.2945, 0.3874, 0.106], ["O", 0.9879, 0.6269, 0.2392]]}, "structure_after_r2scan": {"lattice_angstrom": [[13.047, -0.412, -0.011], [-0.412, 12.781, -0.223], [-0.011, -0.223, 11.887]], "sites_fractional": [["O", 0.1337, 0.12, 0.6734], ["Si", 0.1977, 0.3521, 0.0302], ["O", 0.1148, 0.3036, 0.119], ["Si", 0.907, 0.0176, 0.8188], ["O", 0.0524, 0.7933, 0.8763], ["O", 0.943, 0.842, 0.2523], ["O", 0.5499, 0.8722, 0.6959], ["O", 0.7453, 0.2895, 0.5017], ["B", 0.5622, 0.8055, 0.1996], ["Si", 0.0246, 0.9357, 0.2911], ["O", 0.1839, 0.7259, 0.7259], ["O", 0.7939, 0.097, 0.5279], ["O", 0.9292, 0.7463, 0.0171], ["O", 0.6757, 0.5866, 0.7702], ["O", 0.4419, 0.9776, 0.5527], ["O", 0.1315, 0.7326, 0.1526], ["Si", 0.5168, 0.3609, 0.9349], ["O", 0.2812, 0.2611, 0.7222], ["B", 0.0974, 0.9668, 0.0775], ["Si", 0.4683, 0.653, 0.2533], ["B", 0.1194, 0.2752, 0.229], ["Si", 0.5792, 0.1916, 0.293], ["Si", 0.6004, 0.752, 0.4091], ["Si", 0.1246, 0.5663, 0.9678], ["Si", 0.6897, 0.2961, 0.0809], ["B", 0.3773, 0.0313, 0.8946], ["O", 0.8478, 0.1954, 0.3387], ["B", 0.0494, 0.6578, 0.1506], ["O", 0.7091, 0.7405, 0.4722], ["B", 0.4062, 0.0678, 0.598], ["O", 0.9647, 0.0373, 0.3314], ["O", 0.2111, 0.2464, 0.5119], ["O", 0.454, 0.3594, 0.23], ["O", 0.1009, 0.9757, 0.1915], ["B", 0.5683, 0.1476, 0.6898], ["O", 0.8184, 0.218, 0.686], ["O", 0.0377, 0.2273, 0.2803], ["O", 0.0232, 0.9903, 0.7923], ["O", 0.7403, 0.8014, 0.0159], ["B", 0.1133, 0.8862, 0.4977], ["O", 0.2054, 0.2984, 0.2922], ["O", 0.3459, 0.9525, 0.2636], ["O", 0.4053, 0.55, 0.2064], ["O", 0.6462, 0.2485, 0.1962], ["Si", 0.7316, 0.2912, 0.6378], ["Si", 0.7613, 0.1783, 0.4335], ["Si", 0.1065, 0.9965, 0.6927], ["Si", 0.4656, 0.8627, 0.5952], ["O", 0.3259, 0.1077, 0.8456], ["Si", 0.8388, 0.1187, 0.0332], ["O", 0.9879, 0.7041, 0.6807], ["O", 0.5684, 0.4211, 0.8305], ["O", 0.6137, 0.0714, 0.7468], ["O", 0.3585, 0.809, 0.6427], ["O", 0.4843, 0.4438, 0.0331], ["O", 0.016, 0.9125, 0.0255], ["O", 0.8094, 0.65, 0.6563], ["O", 0.7784, 0.598, 0.0497], ["O", 0.8922, 0.7425, 0.5168], ["Si", 0.272, 0.2577, 0.394], ["O", 0.155, 0.4467, 0.9605], ["Si", 0.6827, 0.4658, 0.8012], ["B", 0.9984, 0.818, 0.97], ["Si", 0.3794, 0.8463, 0.1985], ["O", 0.2258, 0.2615, 0.9393], ["O", 0.6159, 0.8261, 0.2988], ["O", 0.7373, 0.4057, 0.6977], ["O", 0.3173, 0.1452, 0.3587], ["B", 0.4511, 0.3319, 0.3403], ["O", 0.6357, 0.9214, 0.8905], ["O", 0.4496, 0.9802, 0.8382], ["O", 0.368, 0.3447, 0.4081], ["O", 0.3071, 0.0891, 0.5829], ["O", 0.7801, 0.2258, 0.0354], ["O", 0.2971, 0.8028, 0.1019], ["Si", 0.8127, 0.7047, 0.9854], ["O", 0.4193, 0.2915, 0.8874], ["O", 0.4849, 0.1143, 0.2422], ["O", 0.53, 0.2779, 0.3774], ["Si", 0.0717, 0.7023, 0.7812], ["B", 0.767, 0.6438, 0.7592], ["O", 0.5401, 0.6412, 0.3639], ["O", 0.5474, 0.7022, 0.1593], ["B", 0.2718, 0.0434, 0.0566], ["O", 0.7564, 0.4594, 0.9103], ["O", 0.3552, 0.006, 0.0019], ["O", 0.075, 0.5933, 0.8476], ["O", 0.6565, 0.1317, 0.3715], ["O", 0.2912, 0.1083, 0.1485], ["Si", 0.2366, 0.8217, 0.6563], ["B", 0.92, 0.739, 0.2728], ["O", 0.0447, 0.5767, 0.0723], ["Si", 0.4094, 0.4378, 0.1415], ["B", 0.2179, 0.7283, 0.0852], ["B", 0.8243, 0.1193, 0.6376], ["B", 0.8097, 0.7322, 0.4416], ["O", 0.0605, 0.945, 0.5743], ["O", 0.7313, 0.4199, 0.1002], ["O", 0.62, 0.239, 0.6677], ["Si", 0.5632, 0.9612, 0.7947], ["B", 0.7558, 0.4934, 0.0214], ["O", 0.902, 0.1098, 0.9158], ["O", 0.8392, 0.9168, 0.8661], ["Si", 0.7431, 0.9133, 0.9544], ["O", 0.3887, 0.7458, 0.2795], ["O", 0.2061, 0.9307, 0.7217], ["O", 0.1764, 0.011, 0.0169], ["O", 0.2209, 0.6519, 0.0009], ["O", 0.5192, 0.8008, 0.4948], ["B", 0.8981, 0.7007, 0.6208], ["Si", 0.2343, 0.1818, 0.623], ["O", 0.8583, 0.0415, 0.6984], ["O", 0.5982, 0.286, 0.9877], ["O", 0.7599, 0.0147, 0.0399], ["Si", 0.9403, 0.1445, 0.2714], ["O", 0.1872, 0.8226, 0.5306], ["O", 0.8167, 0.6892, 0.85], ["Si", 0.3633, 0.0791, 0.2542], ["Si", 0.3125, 0.2321, 0.8485], ["O", 0.0956, 0.8919, 0.3863], ["O", 0.9145, 0.1199, 0.14], ["O", 0.4684, 0.1399, 0.656], ["O", 0.4977, 0.8754, 0.1563], ["O", 0.8326, 0.7134, 0.332], ["O", 0.2971, 0.3985, 0.0993], ["O", 0.9743, 0.6598, 0.2298]]}, "run_times": ["r²SCAN and HSE06 on the channel's crystal in our DFT code (4 atoms): 11 s on 16 vCPUs (Intel Xeon).", "melt, quench and vibrations of the glass with PET-MAD, 6 runs (126 atoms): 2,717 to 3,313 s each on 4 vCPUs (AMD EPYC).", "r²SCAN relaxation of the glass in our DFT code, 6 runs (126 atoms): 132 to 753 s each on 16 vCPUs (AMD EPYC, Intel Xeon).", "levels of the glass in our DFT code, once with HSE06 and twice with dielectric-dependent PBE0, 6 runs (126 atoms): 256 to 640 s each on 16 vCPUs (AMD EPYC, Intel Xeon).", "melt and quench of the insulator on the channel with PET-MAD, 10 runs (303 atoms): 799 to 2,002 s each on 16 vCPUs (AMD EPYC, Intel Xeon).", "r²SCAN relaxation of the stack in our DFT code, 10 runs (393 atoms): 283 to 807 s each on 16 vCPUs (AMD EPYC)."]}